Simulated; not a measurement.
{"formula": "Ca3IrGa3", "space_group": "C2/m", "property": "electric field gradients and quadrupole couplings", "method": {"name": "r²SCAN", "program": "dft", "known_error": "These runs use's own PAW data, which differ from the ground state's."}, "notes": ["The gradients are for atoms at rest. Vzz is the tensor's principal value of largest size. A coupling is the size of eQVzz/h, for the isotope's tabulated quadrupole moment Q (Stone, IAEA, INDC(NDS)-0833, 2021). A site's number counts its element's sites in the structure's order.", "Spin–orbit coupling is left out, which can move the gradients at and beside Ir. In our tests it moved some heavy elements' by next to nothing, and Bi's in Bi₂Se₃ by over half."], "values": {"sites": {"Ca1": {"Vzz_1e21_V_per_m2": -1.76, "asymmetry": 0.7, "isotope": "43Ca", "quadrupole_coupling_size_MHz": 1.74, "highest_NQR_line_MHz": 0.353}, "Ca2": {"Vzz_1e21_V_per_m2": -0.78, "asymmetry": 0.39, "isotope": "43Ca", "quadrupole_coupling_size_MHz": 0.766, "highest_NQR_line_MHz": 0.161}, "Ca3": {"Vzz_1e21_V_per_m2": 1.72, "asymmetry": 0.53, "isotope": "43Ca", "quadrupole_coupling_size_MHz": 1.7, "highest_NQR_line_MHz": 0.354}, "Ir": {"Vzz_1e21_V_per_m2": 8.27, "asymmetry": 0.75, "Vzz_axis": "at 82° to its shortest bond (to Ga)", "isotope": "191Ir", "quadrupole_coupling_size_MHz": 163, "highest_NQR_line_MHz": 89.0}, "Ga1": {"Vzz_1e21_V_per_m2": -6.48, "asymmetry": 0.71, "isotope": "69Ga", "quadrupole_coupling_size_MHz": 26.8, "highest_NQR_line_MHz": 14.5}, "Ga2": {"Vzz_1e21_V_per_m2": -2.12, "asymmetry": 0.5, "isotope": "69Ga", "quadrupole_coupling_size_MHz": 8.78, "highest_NQR_line_MHz": 4.57}, "Ga3": {"Vzz_1e21_V_per_m2": -7.52, "asymmetry": 0.19, "isotope": "69Ga", "quadrupole_coupling_size_MHz": 31.1, "highest_NQR_line_MHz": 15.6}}}, "structure": {"cell": {"a": 10.775, "b": 4.441, "c": 14.603, "beta": 110.79}, "sites": [["Ca", "4i", 0.0248, 0, 0.3857], ["Ca", "4i", 0.1042, 0, 0.9235], ["Ca", "4i", 0.2529, 0, 0.2346], ["Ir", "4i", 0.26, 0, 0.5945], ["Ga", "4i", 0.3496, 0, 0.4568], ["Ga", "4i", 0.3962, 0, 0.9221], ["Ga", "4i", 0.4377, 0, 0.7583]], "relaxed_in": "r²SCAN", "starting_structure": "a calculated one from the Alexandria database"}, "ground_state": {"method": "r²SCAN", "program": "dft", "energy_above_hull_meV_per_atom": 36, "magnetic_order": "none"}, "notes_on_the_results": {"notes": ["By Löwdin's projections in the DFT code, Ir's d orbitals hold 8.17 electrons, and dxy + dx²−y² − (dxz + dyz)/2 − dz² is +0.01, with z along the axis of Vzz. These counts move charge from anions to cations, so they compare only between sites with like neighbours, and to about 0.03 electron. A positive imbalance makes Vzz more positive, but uneven p orbitals, which aren't counted, often outweigh it.", "The gradient at Ir is less sure than the known error says.", "At Ca1, Ca2, Ca3, Ga1, Ga2 and Ga3, a coarser mesh of k-points may change the gradient by up to a quarter, or by 0.04 × 10²¹ V/m² where it is small."]}, "run_times": {"this_property": ["r²SCAN single point with electric field gradients (14 atoms, 720 k-points): 35 s on 16 vCPUs (Intel Xeon).", "r²SCAN single point with electric field gradients on a coarser k-mesh as a check (14 atoms, 288 k-points): 74 s on 4 vCPUs (Intel Xeon).", "r²SCAN single point (14 atoms, 288 k-points): 24 s on 16 vCPUs (AMD EPYC).", "Together these used 21 vCPU-minutes."]}}